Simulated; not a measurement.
{"formula": "CsTl2MoBr6", "space_group": "P2_1/c", "property": "orbital make-up of the electronic states", "method": {"name": "r²SCAN+U+rVV10 (U = 2.7 eV on Mo), with Löwdin's projections of the states", "program": "our DFT code", "known_error": "In our tests on eleven compounds of Cr to Ni, VASP's U, which acts on other orbitals than our DFT code's, gave the d states 1 to 9 points more of the valence edge, in one made the lowest empty state another band's, and moved the d states' centre up by up to 0.4 eV and the anion's p down by up to 0.6 in the five where those were compared, while another choice of orbitals often changes a share by 10 to 60% of itself."}, "notes": ["Our DFT code projects the states on free atoms' orbitals, made orthogonal by Löwdin's method, and our own script averages over energy, so counts and shares are approximate.", "A shell's centre is the mean energy of the middle 80% of its filled states, over all its element's atoms, and its marks are the means around their 10% and 90% points. Its count includes its share of the bonds, so a formally empty shell has one too.", "Energies are from the valence-band top, and states are counted down to −17 eV. A shell may have gaps between its marks, so its centre is a mean and needn't be a level. Weight in a distant band can pull a mark far out, and the centre too.", "The U lowers the filled states of the shell that it acts on and raises the empty ones, so these figures depend on its size.", "The shares of the highest filled and the lowest empty state are means over any states that are degenerate with them. Those within 0.3 eV can differ, since a flatter band nearby can outweigh that state.", "The rest of the states lies in shells that aren't named, such as most elements' outer s, or in no orbital, as between the atoms. Most metals' empty p shells aren't projected on, so their neighbours' counts and shares take in part of that weight.", "The empty d shell of Cs isn't projected on, so the other atoms' shares take in part of that weight.", "These states are calculated without spin–orbit coupling, which would split Br 4p, Cs 5p and Tl 6p.", "The remaining notes are on the crystal's structure and ground state.", "r²SCAN+U+rVV10 can choose the wrong magnetic order, or give one to a crystal that really has none."], "caution": "The crystal's structure or ground state is in some doubt; see the notes after the results.", "values": {"filled_shells": {"Cs 5p": {"electrons_per_atom": 6.0, "centre_eV": -7.63, "lower_mark_eV": -7.7, "upper_mark_eV": -7.4}, "Tl 6s": {"electrons_per_atom": 1.9, "centre_eV": -3.84, "lower_mark_eV": -5.1, "upper_mark_eV": -0.7}, "Tl 6p": {"electrons_per_atom": 0.9, "centre_eV": null, "lower_mark_eV": null, "upper_mark_eV": -1.1}, "Mo 4d": {"electrons_per_atom": 4.6, "centre_eV": -2.8, "lower_mark_eV": null, "upper_mark_eV": -0.6}, "Br 4p": {"electrons_per_atom": 5.4, "centre_eV": -2.07, "lower_mark_eV": -3.8, "upper_mark_eV": -0.9}}, "shares_within_0.3_eV_of_the_valence_band_top_percent": {"Br 4p": 59, "Mo 4d": 20, "Tl 6s": 17, "Tl 6p": 3, "the rest": 1}, "shares_within_0.3_eV_of_the_conduction_band_bottom_percent": {"Mo 4d": 51, "Br 4p": 25, "Tl 6p": 13, "Tl 6s": 1, "the rest": 10}, "shares_of_the_highest_filled_state_percent": {"Br 4p": 58, "Mo 4d": 20, "Tl 6s": 19, "Tl 6p": 2, "the rest": 2}, "shares_of_the_lowest_empty_state_percent": {"Mo 4d": 47, "Tl 6p": 23, "Br 4p": 18, "the rest": 11}, "other_spins_edge_below_the_valence_band_top_eV": 0.4, "other_spins_edge_above_the_conduction_band_bottom_eV": 0.54, "top_and_bottom_have_opposite_spins": false}, "structure": {"cell": {"a": 7.359, "b": 8.931, "c": 12.223, "beta": 120.07}, "sites": [["Cs", "2a", 0, 0, 0], ["Tl", "4e", 0.2028, 0.0732, 0.7416], ["Mo", "2d", 0.5, 0, 0.5], ["Br", "4e", 0.1678, 0.1467, 0.4682], ["Br", "4e", 0.2615, 0.7348, 0.8865], ["Br", "4e", 0.4463, 0.1075, 0.2861]], "relaxed_in": "r²SCAN+U+rVV10 (U = 2.7 eV on Mo)", "starting_structure": "a calculated one from the Alexandria database"}, "ground_state": {"method": "r²SCAN+U+rVV10", "program": "our DFT code", "energy_above_hull_meV_per_atom": 41, "magnetic_order": "ferromagnetic", "kind_of_order_is_decided_in_this_method": false}, "notes_on_the_results": {"notes": ["Part of Tl 6p lies far down, among the s bands, which pull its lower mark down to −14.4 eV, and can pull its centre too, which comes out at −4.27 eV, so neither is given as a value.", "Part of Mo 4d lies far down, among the s bands, which pull its lower mark down to −5.3 eV, so that isn't given as a value.", "The highest energy at which Cs 5p holds most of the states is −7.55 eV, and the next band begins 2.20 eV above that.", "The remaining notes are on the crystal's structure and ground state.", "The magnetic order is undecided, since the lowest states are too close to rank with confidence. The spins lie 7.4 Å or more apart and hardly couple, so they would be paramagnetic at all but the lowest temperatures.", "The gap depends on the order: in r²SCAN+U+rVV10 and on the same k-points, another state, with opposed spins and no net moment, has a gap that is 0.26 eV wider.", "The gap in r²SCAN+U+rVV10 may be too narrow, but a U on Mo or W can also open a gap in a crystal that is really a metal."]}, "run_times": {"this_property": ["Our DFT code, r²SCAN+U+rVV10 single point with density of states (20 atoms, 36 k-points, 336-point k-mesh for the density of states, spin-polarised): 9.4 min on 16 vCPUs (Intel Xeon)."]}}